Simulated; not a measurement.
{"formula": "Ni4CuAl3", "space_group": "P4/mmm", "property": "plasma frequency and Fermi velocity", "method": {"name": "r²SCAN", "program": "The DFT code and BoltzTraP2 26.3.1", "known_error": "In our tests on 28 metals, its plasma frequencies missed the measured ones by 13% in the median and were mostly too high, most of all in the magnets Fe and FeSn, at 1.7 and 2.6 times the measured."}, "notes": ["BoltzTraP2 interpolated the bands from 1309 irreducible k-points. The sums over the Fermi surface are at 300 K, without spin–orbit coupling. The plasma frequency is Drude's, unscreened. All electrons are taken to have one mean free path λ, which isn't calculated. Correlations that make electrons heavier are left out."], "structure": {"cell": {"a": 2.858, "c": 11.262}, "sites": [["Ni", "2g", 0, 0, 0.1234], ["Ni", "2g", 0, 0, 0.3727], ["Cu", "1c", 0.5, 0.5, 0], ["Al", "1d", 0.5, 0.5, 0.5], ["Al", "2h", 0.5, 0.5, 0.2438]], "relaxed_in": "r²SCAN", "starting_structure": "a calculated one from the Alexandria database"}, "values": {"plasma_frequency_eV": 5.68, "rms_fermi_velocity_1e5_m_per_s": 5.57, "resistivity_times_mean_free_path_1e-16_ohm_m2": 8.88, "lowest_plasma_frequency_eV": 5.36, "highest_plasma_frequency_eV": 5.83, "resistivity_times_mean_free_path_along_best_axis_1e-16_ohm_m2": 8.33, "resistivity_times_mean_free_path_along_worst_axis_1e-16_ohm_m2": 10.2}, "ground_state": {"method": "r²SCAN", "program": "dft", "energy_above_hull_meV_per_atom": 25, "magnetic_order": "none"}, "notes_on_the_results": {"notes": ["The plasma frequency is 5.83 eV in the ab plane and 5.36 along c, with a root mean square of 5.68. On their own k-mesh, these sums have 0.46 states per eV and atom at the Fermi level.", "The resistivity times λ is 8.33 × 10⁻¹⁶ Ω m² in the ab plane and 10.2 along c, with a harmonic mean of 8.88."]}, "run_times": {"this_property": ["r²SCAN single point with band energies, 2 runs (8 atoms, 484 k-points): 13 s (bands at 90 k-points) and 17 s (bands at 207 k-points) on 4 vCPUs (AMD EPYC).", "r²SCAN single point with band energies, 5 runs (8 atoms, 484 k-points): from 8 s (bands at 320 k-points) to 18 s (bands at 1,309 k-points) on 16 vCPUs (AMD EPYC), summing to 54 s.", "BoltzTraP2, band interpolation and Boltzmann transport, 4 runs (8 atoms, 6 bands): from 7 s (90 irreducible k-points) to 19 s (1,309 irreducible k-points) on 4 vCPUs (AMD EPYC), summing to 43 s.", "Together these used 19 vCPU-minutes."]}}